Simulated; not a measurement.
{"formula": "Cr3Sb(PO4)4", "space_group": "Pm", "property": "band gap", "method": {"name": "HSE06, without phonons or spin–orbit coupling, but for the values that name the coupling", "program": "dft", "known_error": "In our tests on 44 magnetic insulators of 3d metals, HSE06 missed the measured gap, mostly an edge of absorption, by 0.7 eV on average, and was usually too wide."}, "notes": ["The least direct gap is taken within one spin.", "HSE06's band edges were sought on its k-mesh, at points where the ground state's bands lie at or near their edges, and where its own levels pointed to a narrower gap. So a place that symmetry doesn't fix is usually taken from those bands, and is only rough.", "Excitations within a partly filled d shell can absorb light far below this gap.", "That is with the moments along c, and is only an estimate, since a magnet's band edges may be other states in the two methods.", "Coordinates of k are in the reciprocal axes of the conventional cell.", "The remaining notes are on the crystal's structure and ground state.", "r²SCAN+U can choose the wrong magnetic order, or give one to a crystal that really has none."], "caution": "The crystal's structure or ground state is in some doubt; see the notes after the results.", "values": {"band_gap_eV": 2.59, "gap_type": "indirect", "valence_top_at": "zone-boundary point k = (0.5, 0.5, −0.5)", "conduction_bottom_at": "near k = (0, 0.17, 0.5)", "least_direct_gap_eV": 2.66, "least_direct_gap_at": "zone-boundary point k = (0.5, 0.5, 0)", "band_gap_with_spin_orbit_eV": 2.58, "sizes_of_the_largest_moments_within_atomic_spheres_μB": {"Cr": 2.46}}, "structure": {"cell": {"a": 4.802, "b": 5.753, "c": 9.992, "beta": 90.65}, "sites": [["Cr", "1a", 0, 0, 0], ["Cr", "1a", 0.3673, 0, 0.4823], ["Cr", "1b", 0.508, 0.5, 0.0367], ["Sb", "1b", 0.8766, 0.5, 0.5391], ["P", "1a", 0.5616, 0, 0.1764], ["P", "1a", 0.7846, 0, 0.6743], ["P", "1b", 0.0702, 0.5, 0.8678], ["P", "1b", 0.3295, 0.5, 0.3355], ["O", "1a", 0.0783, 0, 0.6204], ["O", "1a", 0.2498, 0, 0.1517], ["O", "1a", 0.6214, 0, 0.326], ["O", "1a", 0.7806, 0, 0.8248], ["O", "1b", 0.1538, 0.5, 0.7245], ["O", "1b", 0.2647, 0.5, 0.1878], ["O", "1b", 0.6419, 0.5, 0.3604], ["O", "1b", 0.7575, 0.5, 0.8859], ["O", "2c", 0.2153, 0.2901, 0.9437], ["O", "2c", 0.1904, 0.2873, 0.4061], ["O", "2c", 0.609, 0.2021, 0.6062], ["O", "2c", 0.7133, 0.2059, 0.101]], "relaxed_in": "r²SCAN+U (U = 1 eV on Cr)", "starting_structure": "a calculated one from the Materials Project"}, "ground_state": {"method": "r²SCAN+U", "program": "dft", "energy_above_hull_meV_per_atom": 91, "band_gap_eV": 1.51, "band_gap_with_spin_orbit_eV": 1.5, "magnetic_order": "ferromagnetic", "kind_of_order_is_decided_in_this_method": false}, "notes_on_the_results": {"notes": ["Both edges belong to the majority spin.", "The gap with spin–orbit coupling is HSE06's, less the 0.01 eV that the coupling takes from the gap in r²SCAN+U on this structure.", "The remaining notes are on the crystal's structure and ground state.", "The magnetic order is undecided, since the lowest states are too close to rank with confidence.", "The gap depends on the order: in r²SCAN+U and on the same k-points, another state, with opposed spins and no net moment, has a gap that is 0.12 eV wider."]}, "run_times": {"this_property": ["HSE06 single point with band energies (24 atoms, 30 k-points, bands at 8 k-points, spin-polarised): 72 s on 16 vCPUs (AMD EPYC)."]}}